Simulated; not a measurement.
{"formula": "La2W2O9", "space_group": "P-1", "property": "orbital make-up of the electronic states", "method": {"name": "r²SCAN, with Löwdin's projections of the states", "program": "our DFT code", "known_error": "In our tests on 61 crystals, our DFT code and VASP agreed within 0.05 eV on a centre and 1 point on a share nine times in ten, but another choice of orbitals often changes a share by 10 to 60% of itself, and typically moves a centre by 0.1 eV, or by 0.3 for an early metal's d and 0.7 for a metal's p."}, "notes": ["Our DFT code projects the states on free atoms' orbitals, made orthogonal by Löwdin's method, and our own script averages over energy, so counts and shares are approximate.", "A shell's centre is the mean energy of the middle 80% of its filled states, over all its element's atoms, and its marks are the means around their 10% and 90% points. Its count includes its share of the bonds, so a formally empty shell has one too.", "What a shell has below the lowest energy that is counted, as in the 2s bands of N, O and F, is left out, so its count can be short.", "Energies are from the valence-band top, and states are counted down to −12 eV. A shell may have gaps between its marks, so its centre is a mean and needn't be a level. Weight in a distant band can pull a mark far out, and the centre too.", "The shares of the highest filled and the lowest empty state are means over any states that are degenerate with them. Those within 0.3 eV can differ, since a flatter band nearby can outweigh that state.", "The rest of the states lies in shells that aren't named, such as most elements' outer s, or in no orbital, as between the atoms. Most metals' empty p shells aren't projected on, so their neighbours' counts and shares take in part of that weight.", "The d shell of La is wide enough to take in part of the neighbours' states, so its weight in the filled states can be too high.", "The f shell of La is empty in the free atom, so its count is mixed in from other states, and its weight in the filled states depends much on the projection.", "r²SCAN puts the empty f levels of La too low, so their share of the lowest empty states can be too high.", "These states are calculated without spin–orbit coupling, which would split W 5d.", "The remaining notes are on the crystal's structure and ground state.", "In a wide-gap oxide of Ti, V, Nb, Ta, Mo or W, the gap in r²SCAN is typically 0 to 15% below the measured edge of absorption, by our tests."], "values": {"filled_shells": {"La 5d": {"electrons_per_atom": 1.0, "centre_eV": -2.87, "lower_mark_eV": -4.8, "upper_mark_eV": -1.0}, "La 4f": {"electrons_per_atom": 0.2, "centre_eV": -1.8, "lower_mark_eV": -4.0, "upper_mark_eV": -0.5}, "W 5d": {"electrons_per_atom": 3.0, "centre_eV": -4.16, "lower_mark_eV": -5.2, "upper_mark_eV": -2.6}, "O 2p": {"electrons_per_atom": 4.8, "centre_eV": -2.27, "lower_mark_eV": -4.7, "upper_mark_eV": -0.6}}, "shares_within_0.3_eV_of_the_valence_band_top_percent": {"O 2p": 95, "La 5d": 1, "W 5d": 1, "La 4f": 1, "the rest": 2}, "shares_within_0.3_eV_of_the_conduction_band_bottom_percent": {"W 5d": 64, "O 2p": 24, "La 5d": 5, "La 4f": 4, "the rest": 4}, "shares_of_the_highest_filled_state_percent": {"O 2p": 97, "La 4f": 1, "La 5d": 1, "W 5d": 1, "the rest": 1}, "shares_of_the_lowest_empty_state_percent": {"W 5d": 65, "O 2p": 23, "La 5d": 6, "La 4f": 2, "the rest": 4}}, "structure": {"cell": {"a": 7.048, "b": 7.291, "c": 7.305, "alpha": 70.41, "beta": 83.42, "gamma": 84.98}, "sites": [["La", "2i", 0.124, 0.4123, 0.2708], ["La", "2i", 0.3427, 0.8486, 0.7419], ["W", "2i", 0.222, 0.9384, 0.2711], ["W", "2i", 0.3435, 0.3543, 0.7972], ["O", "2i", 0.0091, 0.0956, 0.2287], ["O", "2i", 0.1582, 0.7458, 0.4908], ["O", "2i", 0.1545, 0.3539, 0.6502], ["O", "2i", 0.1818, 0.5282, 0.9039], ["O", "2i", 0.2275, 0.818, 0.0887], ["O", "2i", 0.3127, 0.0899, 0.4167], ["O", "2i", 0.3565, 0.1971, 0.0545], ["O", "2i", 0.4787, 0.4649, 0.2919], ["O", "2i", 0.4873, 0.1543, 0.7233]], "relaxed_in": "r²SCAN", "starting_structure": "a measured one from the Crystallography Open Database"}, "ground_state": {"method": "r²SCAN", "program": "our DFT code", "energy_above_hull_meV_per_atom": 0, "magnetic_order": "none"}, "run_times": {"this_property": ["Our DFT code, r²SCAN single point with density of states (26 atoms, 4×4×4 k-mesh, 8×8×8 k-mesh for the density of states): 97 s on 16 vCPUs (AMD EPYC)."]}}